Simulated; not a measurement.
{"formula": "Sc3RhGaAl2Si2", "space_group": "Amm2", "property": "orbital make-up of the electronic states", "method": {"name": "r²SCAN, with Löwdin's projections of the states", "program": "our DFT code", "known_error": "In our tests on 61 crystals, our DFT code and VASP agreed within 0.05 eV on a centre and 1 point on a share nine times in ten, but another choice of orbitals often changes a share by 10 to 60% of itself, and typically moves a centre by 0.1 eV, or by 0.3 for an early metal's d and 0.7 for a metal's p."}, "notes": ["Our DFT code projects the states on free atoms' orbitals, made orthogonal by Löwdin's method, and our own script averages over energy, so counts and shares are approximate.", "A shell's centre is the mean energy of the middle 80% of its filled states, over all its element's atoms, and its marks are the means around their 10% and 90% points. Its count includes its share of the bonds, so a formally empty shell has one too.", "Energies are from the Fermi level, and states are counted down to −12 eV, or −17 for Sc 3d, Ga 4s, Ga 4p, Al 3p and Si 3p. A shell may have gaps between its marks, so its centre is a mean and needn't be a level. Weight in a distant band can pull a mark far out, and the centre too.", "Densities of states are of both spins, and are converged to about 5%, except beside narrow peaks and in dips. Those at the Fermi level are averaged over about 0.1 eV, so beside a steep edge they take in its tail.", "The rest of the states lies in shells that aren't named, such as most elements' outer s, or in no orbital, as between the atoms. Most metals' empty p shells aren't projected on, so their neighbours' counts and shares take in part of that weight.", "The d shell of Sc is wide enough to take in part of the neighbours' states, so its weight in the filled states and at the Fermi level can be too high."], "structure": {"cell": {"a": 4.052, "b": 11.366, "c": 6.596}, "sites": [["Sc", "2a", 0, 0, 0], ["Sc", "4d", 0, 0.2088, 0.3715], ["Rh", "2a", 0, 0, 0.5852], ["Ga", "2b", 0.5, 0, 0.3356], ["Al", "4e", 0.5, 0.1191, 0.7013], ["Si", "4e", 0.5, 0.1677, 0.0803]], "relaxed_in": "r²SCAN", "starting_structure": "a calculated one from the Open Quantum Materials Database"}, "values": {"filled_shells": {"Sc 3d": {"electrons_per_atom": 1.9, "centre_eV": -2.38, "lower_mark_eV": -6.2, "upper_mark_eV": -0.4}, "Rh 4d": {"electrons_per_atom": 8.4, "centre_eV": -3.18, "lower_mark_eV": -4.7, "upper_mark_eV": -1.9}, "Ga 4s": {"electrons_per_atom": 1.0, "centre_eV": -7.6, "lower_mark_eV": -10.4, "upper_mark_eV": -2.9}, "Ga 4p": {"electrons_per_atom": 2.4, "centre_eV": -3.93, "lower_mark_eV": -8.5, "upper_mark_eV": -1.1}, "Al 3p": {"electrons_per_atom": 2.3, "centre_eV": -3.97, "lower_mark_eV": -8.7, "upper_mark_eV": -1.1}, "Si 3p": {"electrons_per_atom": 3.2, "centre_eV": -3.44, "lower_mark_eV": -6.6, "upper_mark_eV": -1.6}}, "states_at_the_fermi_level_per_eV_per_atom": 0.3, "mean_states_per_eV_per_atom_in_ranges_from_the_fermi_level": {"−1.5 to 0 eV": 0.37, "−0.3 to 0 eV": 0.26, "0 to 0.3 eV": 0.37, "0 to 1.5 eV": 0.58}, "shares_at_the_fermi_level_percent": {"Sc 3d": 59, "Al 3p": 11, "Rh 4d": 10, "Ga 4p": 6, "Si 3p": 5, "Ga 4s": 1, "the rest": 8}, "states_at_the_fermi_level_per_eV_per_atom_of_its_element": {"Sc 3d": 0.53, "Rh 4d": 0.27, "Ga 4s": 0.018, "Ga 4p": 0.16, "Al 3p": 0.15, "Si 3p": 0.074}}, "ground_state": {"method": "r²SCAN", "program": "our DFT code", "energy_above_hull_meV_per_atom": 0, "magnetic_order": "none"}, "notes_on_the_results": {"notes": ["Within 1.5 eV of the Fermi level the density of states, per eV and atom and averaged over about 0.1 eV, is highest (0.85) at +0.85 eV. Within 1.5 eV of the Fermi level it is lowest (0.20) at −0.70 eV."]}, "run_times": {"this_property": ["Our DFT code, r²SCAN single point with density of states (9 atoms, 324 k-points, 2,304-point k-mesh for the density of states): 41 s on 16 vCPUs (AMD EPYC)."]}}